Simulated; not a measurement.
{"formula": "HgGa4P4Se", "space_group": "R3m", "property": "spin–orbit splittings at the band edges", "method": {"name": "r²SCAN with spin–orbit coupling", "program": "dft", "known_error": "In our tests on 11 semiconductors with no atom heavier than tellurium, r²SCAN's split-off energies were typically 5% under the measured ones (in Carrier and Wei, arXiv:cond-mat/0403409), while its gaps are usually too narrow, and its spin splittings have had only one test against measurement (Sakano et al., arXiv:1205.3005)."}, "notes": ["The bands, and so the gap, were made self-consistent with spin–orbit coupling, with no atom moved.", "The remaining notes are on the crystal's structure and ground state.", "With spin–orbit coupling a gap in r²SCAN is usually too narrow, so it needn't be nearer the real one than the gap without."], "caution": "The crystal's structure or ground state is in some doubt; see the notes after the results.", "structure": {"cell": {"a": 3.904, "c": 49.27}, "sites": [["Hg", "3a", 0, 0, 0], ["Ga", "3a", 0, 0, 0.1919], ["Ga", "3a", 0, 0, 0.3981], ["Ga", "3a", 0, 0, 0.5885], ["Ga", "3a", 0, 0, 0.795], ["P", "3a", 0, 0, 0.0494], ["P", "3a", 0, 0, 0.2399], ["P", "3a", 0, 0, 0.4461], ["P", "3a", 0, 0, 0.843], ["Se", "3a", 0, 0, 0.6374]], "relaxed_in": "r²SCAN", "starting_structure": "a calculated one, made by putting other elements into a structure from the Materials Project or the Crystallography Open Database and relaxing it with the learned potential PET-OMat"}, "values": {"r²SCAN_gap_without_the_coupling_eV": 1.2, "r²SCAN_gap_with_the_coupling_eV": 1.1, "valence_top_at": "Γ", "conduction_bottom_at": "Γ", "valence_spin_splitting_meV": 0, "valence_spin_splitting_coefficient_α_eV_Å": "under 0.05", "conduction_spin_splitting_meV": 0, "conduction_spin_splitting_coefficient_α_eV_Å": 0.08}, "ground_state": {"method": "r²SCAN", "program": "dft", "energy_above_hull_meV_per_atom": 29, "magnetic_order": "none"}, "notes_on_the_results": {"notes": ["Without the coupling, neither edge is a threefold level that lies clear of the other bands, so no split-off energy is given.", "Spins at the valence edge: the band's two branches lie within 1 meV of each other. Near Γ they have no splitting that is linear in k, or one with a coefficient under 0.05 eV Å.", "Spins at the conduction edge: the band's two branches lie within 1 meV of each other. Near Γ they part by 2αk, with a linear coefficient α of 0.08 eV Å across [0 0 1] and next to nothing along it. The spins circle round the point at right angles to k, in Rashba's pattern. Their component along any one axis makes up at most 50% of their squared length, with each direction of k weighted by its splitting squared.", "The remaining notes are on the crystal's structure and ground state.", "Without spin–orbit coupling, a narrow gap in r²SCAN of a compound of Sb, Te, Hg or Tl can be too wide as well as too narrow."]}, "run_times": {"this_property": ["r²SCAN+SOC single point with band energies (10 atoms, 49 k-points, with a search for the band edges): 2.5 min on 16 vCPUs (Intel Xeon)."]}}